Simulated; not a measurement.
{"formula": "Ba2MgMoO6", "space_group": "Fm-3m", "property": "point defect", "of": {"defect": "Mo vacancy"}, "method": {"name": "r²SCAN supercell at one k-point, searched from several starting structures in PBEsol, corrected for its size, and set against HSE06's band edges", "program": "VASP 6.6.1, with our DFT code for the band edges and the permittivity, our DFT code for the search for higher spins, and pydefect 0.10.1 for the correction"}, "notes": ["O₂ is taken as no richer than at 1000 K and 1 bar, and all else is at 0 K.", "The remaining notes are on the crystal's structure and ground state.", "The gap in r²SCAN is typically 20 to 30% too narrow, by our tests."], "caution": "Some of these results are doubtful; see the notes after them.", "values": {"host_band_gap_eV": 3.46, "stable_charges": null, "transition_levels": [{"charges": "+4/+3", "above_valence_band_eV": null, "below_conduction_band_eV": null}, {"charges": "+3/+2", "above_valence_band_eV": 1.5, "below_conduction_band_eV": 1.96}, {"charges": "+2/+1", "above_valence_band_eV": 1.63, "below_conduction_band_eV": 1.83}, {"charges": "+1/0", "above_valence_band_eV": null, "below_conduction_band_eV": null}, {"charges": "0/-1", "above_valence_band_eV": null, "below_conduction_band_eV": null}, {"charges": "-1/-2", "above_valence_band_eV": null, "below_conduction_band_eV": null}, {"charges": "-2/-5", "above_valence_band_eV": null, "below_conduction_band_eV": null}, {"charges": "-5/-6", "above_valence_band_eV": null, "below_conduction_band_eV": null}], "formation_energy_with_fermi_level_at_valence_band_top_eV": {"+4": null, "+3": 1.88, "+2": 3.38, "+1": 5.01, "0": null, "-1": 8.74, "-2": null, "-3": null, "-5": null, "-6": null}, "formation_energy_with_fermi_level_in_mid_gap_eV": null, "growth_for_these_energies": {"favours_the_defect": "most", "chemical_potentials_from_elements_at_0_K_eV": {"Mo": -8.63}, "in_equilibrium_with": ["O₂ gas at 1000 K and 1 bar", "solid MgO from the Materials Project", "solid BaO from the Materials Project"]}, "opposite_growth": {"chemical_potentials_from_elements_at_0_K_eV": {"Mo": 0.0}, "in_equilibrium_with": ["elemental Mo"], "adds_to_formation_energy_eV": 8.63}, "unpaired_electrons": {"+4": 0, "+3": 1, "+2": 2, "+1": 1, "0": 0, "-1": 1, "-2": null, "-5": null, "-6": null}, "capture_of_a_carrier": {"charge_before": 2, "captures": "electron", "zero_phonon_line_eV": 1.83, "relaxation_energy_eV": 0.97, "mean_phonon_energy_meV": 64, "huang_rhys_factor": 15.2, "classical_barrier_to_nonradiative_capture_eV": 0.19, "emission_peak_if_radiative_eV": 0.86, "emission_width_at_300_K_eV": 0.64}}, "structure": {"cell": {"a": 8.098}, "sites": [["Ba", "8c", 0.25, 0.25, 0.25], ["Mg", "4a", 0, 0, 0], ["Mo", "4b", 0.5, 0.5, 0.5], ["O", "24e", 0.2618, 0, 0]], "relaxed_in": "r²SCAN", "starting_structure": "a calculated one from the Materials Cloud three-dimensional crystals database, as copied in the data set Massive Atomic Diversity"}, "ground_state": {"method": "r²SCAN", "program": "our DFT code", "energy_above_hull_meV_per_atom": 0, "magnetic_order": "none"}, "notes_on_the_results": {"notes": ["Charges from +4 to −6 were calculated, in a supercell of 60 atoms whose images lie 9.9 Å apart. There, at one mean-value k-point, away from Γ, VASP relaxed 80 defect structures with PBEsol, and then, with r²SCAN, the best at each charge that the defect held. A relaxation stops, often at its first step in the second functional, once it is predicted to gain under 4 meV more in the first or 8 meV in the second, and that gain is counted. One that runs out of steps may have up to 50 meV left. The size correction (after Kumagai and Oba) uses a static permittivity of 23.", "Aligned by the mean electrostatic potential, HSE06's valence-band top lies 0.75 eV below r²SCAN's, and its conduction-band bottom 0.24 eV above r²SCAN's, whose gap is 2.47 eV with the supercell's settings. Unless it is said below, a deep level stays put while those edges move, so its depth changes by that edge's shift.", "At a charge of −6, its 6 nearest O (at first 1.93 Å away) move about 0.3 Å outwards. At a charge of −5, with one unpaired electron and 82% of the atoms' spin on six O, its 6 nearest O (at first 1.93 Å away) move about 0.3 Å outwards. At a charge of −2, one O atom nearby moves 1.6 Å towards the site, and then has 2 O at 1.49 Å. At a charge of −1, with one unpaired electron and 62% of the atoms' spin on three O, one O atom nearby moves 1.6 Å towards the site, and then has 2 O at 1.45 Å. At a charge of +1, with one unpaired electron and 64% of the atoms' spin on two O, one O atom nearby moves 1.5 Å, and then has 2 O at 1.45 Å, while one other O atom moves 1.4 Å, and 5 atoms have between them formed 3 O–O bonds of 1.40 to 1.45 Å.", "At a charge of 0 it or the atoms near it can rearrange, but the best such structure that was found seems to miss being stable by 0.29 eV (which isn't settled) where it comes nearest: one O atom nearby moves 1.7 Å, into the empty site, and then has 2 O at 1.42 to 1.48 Å, while one other O atom moves 1.2 Å, and 4 atoms have between them formed 3 O–O bonds of 1.42 to 1.48 Å.", "Where a closed shell's last filled and first empty orbitals lay close in energy and were at least partly localised, our DFT code relaxed it in r²SCAN both without spin and as a triplet. For the charge of +2, where they lay 0.28 eV apart, the triplet was then relaxed in VASP too, and there it lies 0.43 eV lower than the closed shell, and so takes its place. No state with opposed spins and no net moment was sought.", "At a charge of +2 the defect can capture an electron from the conduction-band bottom, which frees 1.83 eV. The atoms then move, and give 0.97 eV to phonons, so the emission peaks at 0.86 eV. Of that relaxation, 0.41 eV is the correction for the cell's size, mostly for the ions' polarisation beyond it. The motion and its forces are only those within the cell. By the forces that set off that motion, the phonons' mean energy is 64 meV, and so the Huang–Rhys factor is 15. That makes the band 0.59 eV wide at half its height in the cold, and 0.64 eV at 300 K. The two states' parabolas cross 0.19 eV up, which is the classical barrier to capture without light. Any error in HSE06's gap passes into these energies. Stiff modes rule the phonons' mean energy, so the Huang–Rhys factor is a lower bound. The electron is taken from its band's edge, though by this method it first traps itself in this crystal, by 0.27 eV, which would lower the zero-phonon line by as much. In our tests in GaN, this method's emission peaks were 0.15 to 0.9 eV too low.", "At a charge of −4 or above, the vacancy's holes can bond the anions around it in many ways. So further starting structures brought those anions together, or moved one towards the empty site. The most promising new structures, if any, were also relaxed in r²SCAN, and count where it finds them clearly lower. A still lower one isn't ruled out. At a charge of −6 the correction for the cell's size is 5.8 eV. It takes the charge as a point, and hasn't been tested here at so high a charge, so what rests on that state is less sure than usual.", "This method gives each carrier all of its band edge's move from r²SCAN to HSE06, or none of it, though a carrier may really take a part. Carriers that several atoms near the defect share are given none, which may leave the calculated state too low at a charge of +4, +3, −1, −4 and −5. So the energy at a charge of +4 or −4 turns on that, and isn't settled. That leaves the list of stable charges and the levels (+4/+3), (+1/−1), (−1/−2), (−2/−5) and (−5/−6) unsettled.", "The closed shell at a charge of 0 came out unstable beside a stable open one, from whose structure it wasn't started. So a lower form or spin of it may have been missed, and its energy and levels aren't settled. That charge may be the lowest in mid-gap, so the energy there isn't settled. With the Fermi level at the conduction-band bottom, Mg on Mo's site and a distant vacancy of Mg together seem to cost less, so there this vacancy may turn into such a pair.", "The size correction reaches 5.8 eV, so the energy at a charge of −3, −5 and −6 is less sure. By this method, the last hole at a charge of +4 is bound hardly more deeply, if at all, than one that traps itself in the perfect crystal, which gains 0.47 eV with its self-interaction avoided. So it may belong or pass to the host, and that charge may not be stable. The charge +2 is stable by only 0.06 eV, which is within this method's error, so it may not be stable at all. Its structure at a charge of +4, +3 and +2 isn't described here, and may differ by bonds that are broken or made. Only the nearest neighbours are listed, so longer bonds may be left out. In such a compound of Mo, HSE06's gap may be too wide as well as too narrow, and the levels' depths err with it. The edges' error also passes into the formation energies of charged states, and of those with a shallow or localised carrier.", "Separate calculations, on this crystal or similar ones, suggest that, at a charge of −2, −3, −4, −5 or −6, the vacancy may have a lower structure than this search found, in which an atom of another element has left its own site for the empty one. So the values that this is estimated to change most aren't given, and others may be off by some tenths of an eV. The other values and notes are for the structures that were found, which may persist behind a barrier that wasn't calculated."], "on_the_method": {"known_error": "This sort of defect wasn't checked systematically, but donors' levels deeper than 0.1 eV were 0.4 eV from measured ones on average, and anion vacancies' 0.6 eV; formation energies were 0.5 eV off for Schottky and Frenkel pairs, nearly all in halides, and a like calculation of neutral oxygen vacancies was 0.8 eV off."}}, "run_times": {"this_property": ["Our DFT code, r²SCAN single point (10 atoms, 4×4×4 k-mesh): 5 s on 4 vCPUs (AMD EPYC).", "Our DFT code, HSE06 single point (10 atoms, 4×4×4 k-mesh): 8 s on 16 vCPUs (AMD EPYC).", "Our DFT code, r²SCAN single point with band energies (10 atoms, 5×5×5 k-mesh, bands at 4 k-points): 6 s on 4 vCPUs (Intel Xeon).", "Our DFT code, r²SCAN DFPT Γ-point phonons, permittivity and Born charges with their ground state (10 atoms, 5×5×5 k-mesh, further k-points of its own for the field's response): 22 s on 16 vCPUs (Intel Xeon).", "pydefect, finite-size charge corrections, 90 runs: 1 to 4 s each on 4 vCPUs, summing to 3.1 min.", "Our DFT code, r²SCAN relaxation of a supercell's atoms, to compare its spins, 2 runs (59 atoms, 1 k-point): 2.0 min (2 steps) and 11 min (spin-polarised, 6 steps) on 4 vCPUs (Intel Xeon).", "Its runs, timed or not, include those on the perfect crystal, and any on an element, but not those behind its hull of competing phases."]}}